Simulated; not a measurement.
{"property": "capture of carriers at a defect's level", "host": "rutile TiO₂", "formula": "TiO2", "space_group": "P4_2/mnm", "defect": "Pt on a site of Ti", "symbol": "Pt_Ti", "level": "(+1/0)", "series": ["Capture at the levels of Pt_Ti in rutile TiO₂", "Capture at the (+1/0) level of Pt_Ti in rutile TiO₂, alone and with a neighbouring defect", "Capture at the (+1/0) level of defects on a site of Ti in rutile TiO₂", "Capture at the (+1/0) level of Pt on a cation's site, in several hosts"], "method": "Every value is calculated by DFT, and not measured, in our plane-wave PAW DFT code. Each is under its method's name: the screened hybrid HSE06; DD-r²SCAN, which is r²SCAN with a share of 1/ε∞ = 0.143 of unscreened exact exchange; the middle-range hybrid HISS; or plain r²SCAN, whose gap is too narrow. The cell has 144 sites, on r²SCAN's lattice, with one mean-value k-point and smooth cutoffs centred on 510 eV (HSE06 and HISS) and 570 eV (DD-r²SCAN and r²SCAN). Each charge's start came from a search of many sites, shapes and spins in r²SCAN and HSE06. HSE06 relaxed those starts. To find two states that a downhill path joins, one charge's structure is then given the other charge and relaxed. Each method relaxed both states at those spins, and followed each along the line through the minima, with closed shells kept unpolarised. Lower electronic states were searched for at both minima's structures, and not at the other points. The points take a looser SCF tolerance than the default, which moved a test's energy by under 0.2 meV. Where the carrier leaves its orbital on the defect, the difference of the two curves is extended as a straight line. Levels have Kumagai and Oba's correction (Phys. Rev. B 89, 195205), and count from that method's own band edges. The ions beyond the cell are added, as a second vibration that a point charge displaces, to the relaxation energies, Huang–Rhys factors, light, barriers and cross-sections. Cross-sections follow Alkauskas, Yan and Van de Walle (Phys. Rev. B 90, 075202), on each method's anharmonic curves. All take HSE06's electron–phonon coupling with the bands within 26 meV of the edge, uncorrected for the cell's charge, and a point charge's Sommerfeld factor at HSE06's harmonic mean mass. That analysis is by our own code. There is no spin–orbit coupling, dispersion term, vibrational entropy or narrowing of the gap by vibrations.", "lab_check": {"result": "This kind missed most of the marks that were set before it was compared with measurements. Only its levels passed. The figures are HSE06's, mostly for Si, Ge and GaN, and no gate oxide or silicon nitride was checked.", "levels": "Passed in HSE06 and DD-r²SCAN, and missed in the other two. 55 of 57 were found, and missed by 0.13 eV on average (10% of the gap), and by up to 0.67. DD-r²SCAN's missed by 0.13, HISS's by 0.18 and r²SCAN's by 0.28. Differences within a host missed by 0.14 eV, which is 90% of their mean size, though those over 0.2 eV had the right sign in 93% of pairs. The only three in oxides (Ga₂O₃ and ZnO) were all about 0.4 eV too shallow (34 to 71% of their depth). HSE06's gaps of GaN and AlN are 8% too narrow, and the other hybrids' 5 to 16% too wide. Oxides' gaps may be further off.", "relaxation_energies": "Missed. 20 were too large by 0.17 eV on average (53% of the measured mean), as an offset and not a factor, and the other hybrids' were larger still. In GaN about 0.07 eV of that comes from how the measured ones are defined. Changes within a host were good to 28%, and those over 0.1 eV had the right sign in 96% of pairs. Ten phonon energies were 37% too low, largely as they leave out the ions beyond the cell.", "light": "Missed. All 16 energies were too low, by 0.45 eV on average (17%; DD-r²SCAN's missed by 12% and HISS's by 11%) and by up to 1.3 in ZnO, though changes over 0.2 eV within a host all had the right sign. Ten widths in GaN were within 11% on average, but their order was unreliable.", "cross_sections": "Missed badly. 30 of 44 got a value. The 16 that release under three times their relaxation energy were off by a median factor of 10, and by up to 10⁵. The other 14 were off by a median factor of about 6,000, and by up to 10¹⁰ or more, nearly all too low, as were all 7 at attractive centres.", "barriers": "Missed. The cross-sections' own had a value for only 11, which missed by 0.02 eV on average, or as much as their size. Of the 16 classical barriers on the curves, 8 were under 0.1 eV, and the rest were 0.12 to 2.3 eV. So a high barrier or a small cross-section here doesn't show that the real capture is slow."}, "known_error": "A random sample, of 69 levels of 25 defects, was repeated in HSE06 in a cell about twice as large, at one k-point. In gaps over 2 eV the levels moved by 0.3% of the gap on average, the relaxation energies by 1.5% of their mean and the barriers by 5% of theirs. In narrower gaps those were 1.3%, 7% and 27%, the last mostly in a few cases. Cross-sections typically moved under twofold, but at worst by over 10⁵ (in Ge). By the later, fuller set of those repeats, about one in nine distances between the minima, and one in seven Huang–Rhys factors, moved by 10% or more. Searching 26 crossings in all coordinates changed their barriers by about 20% of their mean, and lowered 5 by over 0.1 eV. In a small cell, VASP's HSE06 repeated 172 sums of the two relaxation energies to 0.3% of their mean in the wider gaps, and to 0.5% in the narrower. In one more it ended in another electronic state, and was 55% higher. A barrier that rests on an extended curve is rough. Searching 47 defects again, with three times the random moves, found a state that was over 0.1 eV lower at 5 of their 154 stable charges (3%), all in oxides.", "definitions": "Q is the mass-weighted distance along the straight line from the higher charge's minimum (x = 0) to the lower's (x = 1). A charge's relaxation energy is its energy at the other's structure above its own minimum. Its phonon energy is from the cell's curvature along Q about that minimum, and its Huang–Rhys factor counts the phonons in its relaxation. A barrier on the curves is the least classical energy at which the two states meet, with the carrier at its band's edge. Tunnelling or a crossing off the line can make a real activation energy far lower, and a repulsive centre's field adds to it. Marcus's is (released − λ)²/4λ, for the mean relaxation energy λ, where the two are within twofold. A capture is inverted if it releases more than the final charge's relaxation energy. Light's energies are vertical ones, between the level and that band's edge. They're given where they lie in the gap and both charges keep the carrier on the defect, and don't show that it glows. A width is at half height, for a Gaussian. It takes one vibration along the line for all those in the cell, and so is narrower than they would give wherever soft and stiff ones both take part. A cross-section is for direct capture by many phonons alone, into one final structure, and is the coefficient over √(3kT/m), with the density-of-states mass. It leaves out capture through excited or hydrogen-like states, other vibrations, Auger capture and light, so a real one can be far larger. The carrier is taken to be in its band, though many oxides trap holes by themselves. A host's atom between the sites, with an empty site beside it, has sometimes just swung aside by about 1 Å, with its bonds whole. A small v is a vacancy.", "notes_with_values_in_HSE06_unless_they_name_another_method": ["This host has a very soft polar vibration, so its values depend more than most on the cell and the lattice.", "In this host HSE06 traps a hole with no defect, about 0.23 eV from its band's edge, and an electron about 0.21 eV from its own. So a defect binds one only by as much as its level is deeper than that.", "Some of these results are doubtful; see the notes after them."], "band_gap_eV": {"HSE06": 3.42, "DD-r²SCAN": 3.47, "HISS": 4.16, "r²SCAN": 2.22}, "level_above_valence_band_eV": {"HSE06": 0.65, "DD-r²SCAN": 0.71, "HISS": 0.96, "r²SCAN": 0.22}, "distance_between_the_minima_u½Å": {"HSE06": 2.55, "DD-r²SCAN": 2.41, "HISS": 2.61, "r²SCAN": 1.75}, "longest_move_of_an_atom_Å": {"HSE06": 0.17, "DD-r²SCAN": 0.14, "HISS": 0.21, "r²SCAN": 0.09}, "part_of_each_relaxation_energy_from_ions_beyond_the_cell_eV": 0.26, "states": [{"charge": 1, "net_spin_μB": 1, "structure_in_HSE06": "One Pt lies on a 6-fold site of Ti, with 6 O at 1.90 to 1.99 Å.", "relaxation_is_a_rough_one_from_an_extended_curve_in": "r²SCAN", "relaxation_energy_eV": {"HSE06": 0.71, "DD-r²SCAN": 0.65, "HISS": 0.91, "r²SCAN": 0.51}, "phonon_energy_meV": {"HSE06": 29, "DD-r²SCAN": 28, "HISS": 35, "r²SCAN": 28}, "Huang_Rhys_factor": {"HSE06": 18.0, "DD-r²SCAN": 17.0, "HISS": 22.0, "r²SCAN": 12.0}}, {"charge": 0, "net_spin_μB": 0, "structure_in_HSE06": "One Pt lies on a 6-fold site of Ti, with 6 O at 1.98 to 2.00 Å.", "relaxation_energy_eV": {"HSE06": 0.94, "DD-r²SCAN": 0.88, "HISS": 1.15, "r²SCAN": 0.59}, "phonon_energy_meV": {"HSE06": 31, "DD-r²SCAN": 31, "HISS": 36, "r²SCAN": 31}, "Huang_Rhys_factor": {"HSE06": 25.0, "DD-r²SCAN": 23.0, "HISS": 28.0, "r²SCAN": 13.0}}], "electron_capture": {"reaction": "Pt_Ti(+1) + e⁻ → Pt_Ti(0)", "centre": "attractive", "energy_released_eV": {"HSE06": 2.76, "DD-r²SCAN": 2.76, "HISS": 3.2, "r²SCAN": 2.0}, "Marcus's_barrier_eV": {"HSE06": 1.14, "DD-r²SCAN": 1.3, "HISS": 1.14, "r²SCAN": 0.96}, "emitted_light_eV": {"HSE06": 1.82, "DD-r²SCAN": 1.88, "HISS": 2.05, "r²SCAN": 1.41}, "its_width_at_0_K_eV": {"HSE06": 0.5, "DD-r²SCAN": 0.49, "HISS": 0.53, "r²SCAN": 0.44}, "absorbed_light_that_frees_the_carrier_eV": {"DD-r²SCAN": 3.41, "HISS": 4.1}, "doubts_on_the_cross_section": "The coupling along the line is very weak, as it is where symmetry forbids it, so other vibrations, or a band just past the edge, may carry the capture. An attractive centre often captures much faster through its hydrogen-like states.", "direct_multiphonon_cross_section_at_300_K_cm²": {"HSE06": 1.4e-24, "DD-r²SCAN": "under 1e-24", "HISS": "under 1e-24", "r²SCAN": 8.2e-23}, "in_HSE06": {"coupling_eV_per_u½Å": 0.0029, "coupling_taken_at": "Pt_Ti(0)", "Sommerfeld_factor_at_300_K": 1.1, "coefficient_at_300_K_cm³_per_s": 1.7e-17, "cross_section_cm²": {"150 K": "under 1e-24", "450 K": 1.3e-23}}}, "hole_capture": {"reaction": "Pt_Ti(0) + h⁺ → Pt_Ti(+1)", "centre": "neutral", "energy_released_eV": {"HSE06": 0.65, "DD-r²SCAN": 0.71, "HISS": 0.96, "r²SCAN": 0.22}, "barrier_rests_on_an_extended_curve_in": "DD-r²SCAN and HISS", "barrier_on_the_curves_eV": {"HSE06": 0.0, "DD-r²SCAN": 0.0, "HISS": 0.0, "r²SCAN": 0.05}, "Marcus's_barrier_eV": {"HSE06": 0.01, "DD-r²SCAN": 0.0, "HISS": 0.0, "r²SCAN": 0.05}, "emitted_light_eV": {"DD-r²SCAN": 0.06, "HISS": 0.05}, "absorbed_light_that_frees_the_carrier_eV": {"HSE06": 1.6, "DD-r²SCAN": 1.59, "HISS": 2.11, "r²SCAN": 0.81}, "doubts_on_the_cross_section": "A value over 1.6e-14 cm² passes what s-wave scattering allows at 300 K, so it only shows that the capture is very fast.", "direct_multiphonon_cross_section_at_300_K_cm²": {"HSE06": 2.4e-14, "DD-r²SCAN": 2e-14, "HISS": 2e-14, "r²SCAN": 2.4e-15}, "its_range_among_the_hybrids_in_decades": 0.1, "in_HSE06": {"coupling_eV_per_u½Å": 0.029, "coupling_taken_at": "Pt_Ti(+1)", "Sommerfeld_factor_at_300_K": 1.0, "coefficient_at_300_K_cm³_per_s": 1.7e-07, "cross_section_cm²": {"150 K": 3.6e-14, "450 K": 1.8e-14}, "its_activation_energy_near_300_K_eV": -0.02}}, "agreement_between_methods": {"the_level_lies": {"in the gap's lower half": "HSE06, DD-r²SCAN, HISS and r²SCAN"}, "the_lower_barrier_on_the_curves_is": {"the hole's": "HSE06, DD-r²SCAN, HISS and r²SCAN"}, "the_electron's_capture_is": {"inverted": "HSE06, DD-r²SCAN, HISS and r²SCAN"}, "the_hole's_capture_is": {"not inverted": "HSE06 and r²SCAN", "inverted": "DD-r²SCAN and HISS"}, "range_of_λ_among_the_hybrids_as_percent_of_its_mean": 30}, "atoms_in_HSE06": {"orbital_that_takes_the_carrier": "By Löwdin's projections at x = 0.5 and one k-point, which can make like atoms differ, it has 33% on O1 (mostly p), 31% on Pt1 (mostly d) and 9% on O2 (mostly p), and 2% on the half of the atoms that is furthest from the defect.", "bonds_and_near_distances_that_change_most_Å_from_+1_to_0": ["Ti2–O1 2.163 → 1.958", "O1–Ti1 2.120 → 1.951", "Ti2–O9 1.849 → 1.999", "O8–Ti1 1.814 → 1.921", "O1–Pt1 1.896 → 1.997", "O7–Ti4 2.114 → 2.018"], "columns": "atom | place at x = 0, in Å from the defect's middle | move to x = 1, in Å | moments at x = 0 and 1, in μB | Bader charges likewise", "nearest_atoms": ["Pt1 | 0.00 0.00 0.00 | 0.01 -0.01 0.01 | 0.30 0.00 | 1.92 1.77", "O1 | -0.88 0.87 -1.44 | -0.02 0.03 -0.08 | 0.51 0.00 | -0.85 -1.11", "O2 | 0.89 -0.90 1.50 | 0.02 -0.02 0.04 | 0.07 0.00 | -1.10 -1.11", "O3 | 1.41 1.37 0.02 | 0.00 0.02 -0.01 | 0.02 0.00 | -1.11 -1.12", "O4 | -1.38 -1.41 0.03 | -0.02 0.00 -0.02 | 0.02 0.00 | -1.11 -1.12", "O5 | 0.91 -0.91 -1.51 | 0.01 -0.01 -0.01 | 0.00 0.00 | -1.11 -1.11", "O6 | -0.91 0.90 1.53 | 0.00 -0.01 0.01 | 0.00 0.00 | -1.10 -1.11", "Ti1 | 0.09 -0.09 -3.07 | -0.12 0.02 0.09 | 0.00 0.00 | 2.45 2.46", "Ti2 | -2.38 2.42 -1.45 | 0.14 -0.10 0.00 | 0.00 0.00 | 2.44 2.45", "O7 | 3.18 3.16 0.01 | 0.01 0.01 0.00 | 0.00 0.00 | -1.22 -1.23", "O8 | 0.92 -0.92 -4.45 | -0.02 0.02 0.01 | 0.00 0.00 | -1.20 -1.23", "O9 | -3.71 3.71 -1.46 | 0.01 -0.01 -0.01 | 0.00 0.00 | -1.22 -1.23", "Ti3 | 0.02 -0.01 -5.99 | 0.03 0.01 0.09 | 0.00 0.00 | 2.45 2.46", "Ti4 | 4.65 4.68 0.01 | -0.06 -0.06 0.00 | 0.00 0.00 | 2.46 2.46"]}, "curves_in_HSE06": {"columns": "x | Q in u½Å | the cell's energy in eV above its own minimum, of Pt_Ti(+1) | of Pt_Ti(0). Brackets mark a point that the curve leaves out, as one charge's electrons are changing their state there or before it, and a dash one that wasn't obtained.", "points": ["-1.69 | -4.30 | 2.635 | 5.372", "-1.30 | -3.31 | 1.431 | 3.762", "-0.90 | -2.29 | 0.631 | 2.492", "-0.49 | -1.25 | 0.172 | 1.510", "0.00 | 0.00 | 0.000 | 0.686", "0.25 | 0.64 | 0.038 | 0.391", "0.50 | 1.27 | 0.141 | 0.178", "0.75 | 1.91 | 0.288 | 0.046", "1.00 | 2.55 | 0.448 | 0.000", "1.44 | 3.68 | (0.809) | 0.159", "1.84 | 4.70 | – | 0.633", "2.22 | 5.66 | – | 1.437", "2.58 | 6.58 | – | 2.641"]}, "host_crystal": {"primitive_cell_Å": ["0.0000 0.0000 2.9532", "4.5962 0.0000 0.0000", "0.0000 4.5962 0.0000"], "supercell_matrix": [[3, 0, 2], [-3, 2, 0], [-3, 0, 2]], "nearest_image_Å": 12.8, "means_over_directions_in_r²SCAN": {"optical_permittivity": 7.0, "static_permittivity": 562.0, "mean_longitudinal_optical_phonon_meV": 95}, "masses_of_one_band_and_valley_in_HSE06": {"electron": {"density_of_states": 0.89, "harmonic_mean": 0.84}, "hole": {"density_of_states": 2.6, "harmonic_mean": 2.6}}}, "notes_on_the_results": {"notes_with_values_in_HSE06_unless_they_name_another_method": ["In HISS the carrier changes its orbital on the defect between the minima. The curves keep to one orbital, so barriers beyond that change are less sure."]}, "run_times": ["HSE06 relaxation and search for lower electronic states in our DFT code, 3 runs (144 atoms): 28 to 37 s each on one H100.", "HSE06 in our DFT code: both charges' relaxations, the points of both curves, and the searches for lower electronic states (144 atoms): 168 s on one H100.", "HSE06 relaxation of the perfect supercell, and band edges in the primitive cell, in our DFT code (144 atoms): 18 s on one H200.", "HSE06 electron–phonon couplings with the band edges in our DFT code (144 atoms): 119 s on one H100.", "DD-r²SCAN in our DFT code: both charges' relaxations, the points of both curves, and the searches for lower electronic states (144 atoms): 209 s on one H100.", "DD-r²SCAN relaxation of the perfect supercell, and band edges in the primitive cell, in our DFT code (144 atoms): 15 s on one H100.", "HISS in our DFT code: both charges' relaxations, the points of both curves, and the searches for lower electronic states (144 atoms): 248 s on one H100.", "HISS relaxation of the perfect supercell, and band edges in the primitive cell, in our DFT code (144 atoms): 29 s on one H100.", "r²SCAN in our DFT code: both charges' relaxations, the points of both curves, and the searches for lower electronic states (144 atoms): 1,261 s on 32 vCPUs (AMD EPYC 9755).", "r²SCAN relaxation of the perfect supercell, and band edges in the primitive cell, in our DFT code (144 atoms): 21 s on 32 vCPUs (AMD EPYC 9755)."]}